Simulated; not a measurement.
{"formula": "AgCuCdSiTe4", "space_group": "I-4", "property": "effective masses", "method": {"name": "r²SCAN+rVV10 without spin–orbit coupling or phonons, as the bare bands' conductivity masses, averaged over each edge's carriers at 300 K", "program": "The DFT code and BoltzTraP2 26.3.1", "known_error": "In our tests against HSE06 with spin–orbit coupling, r²SCAN's mean masses were 8% off for the electrons of 12 semiconductors and 13% off for the holes of nine, which were mostly too light."}, "notes": ["A carrier's mass is the harmonic mean over directions.", "The distance to the next band is the least at one k-point, among the states within 0.1 eV of the edge.", "Spin–orbit coupling on its heavy atoms can change the masses markedly.", "Spin–orbit coupling splits a degenerate valence top, and can make the holes' density-of-states mass lighter.", "The remaining notes are on the crystal's structure and ground state.", "r²SCAN+rVV10 puts Cu's and Ag's filled d levels too high, so such a compound's gap is typically 0.6 to 1.1 eV too narrow, and can close.", "With spin–orbit coupling a gap in r²SCAN+rVV10 is usually too narrow, so it needn't be nearer the real one than the gap without."], "structure": {"cell": {"a": 6.231, "c": 12.028}, "sites": [["Ag", "2a", 0, 0, 0], ["Cu", "2b", 0, 0, 0.5], ["Cd", "2c", 0, 0.5, 0.25], ["Si", "2d", 0, 0.5, 0.75], ["Te", "8g", 0.2151, 0.2581, 0.6214]], "relaxed_in": "r²SCAN+rVV10", "starting_structure": "a calculated one from the Open Quantum Materials Database"}, "values": {"electron_mass_mₑ": 0.11, "electron_masses_by_direction_mₑ": {"in the ab plane": 0.11, "along c": 0.11}, "electron_density_of_states_mass_mₑ": 0.1, "effective_density_of_conduction_states_at_300_K_per_cm3": 8e+17, "conduction_bottom_at": "Γ", "distance_to_the_next_conduction_band_eV": 0.89, "hole_mass_mₑ": 0.5, "hole_masses_by_direction_mₑ": {"in the ab plane": 0.53, "along c": 0.45}, "hole_density_of_states_mass_mₑ": 1.1, "effective_density_of_valence_states_at_300_K_per_cm3": 3e+19, "valence_top_at": "Γ", "distance_to_the_next_valence_band_eV": 0.0}, "ground_state": {"method": "r²SCAN+rVV10", "program": "dft", "energy_above_hull_meV_per_atom": 9, "magnetic_order": "none"}, "notes_on_the_results": {"notes": ["Two bands meet at the valence top."]}, "run_times": {"this_property": ["r²SCAN+rVV10 single point with band energies (8 atoms, 5×5×5 k-mesh, bands at 39 k-points): 30 s on 4 vCPUs (AMD EPYC).", "r²SCAN+rVV10 single point with band energies, 5 runs (8 atoms, 5×5×5 k-mesh): from 18 s (bands at 184 k-points) to 47 s (bands at 320 k-points) on 16 vCPUs, summing to 2.6 min.", "BoltzTraP2, band interpolation and Boltzmann transport (8 atoms, 4 bands, 724 irreducible k-points): 21 s on 4 vCPUs (AMD EPYC).", "Together these used 46 vCPU-minutes."]}}